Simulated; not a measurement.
{"formula": "NaLi3TiSe4", "space_group": "P-43m", "property": "spin–orbit splittings at the band edges", "method": {"name": "r²SCAN with spin–orbit coupling", "program": "dft", "known_error": "In our tests on 11 semiconductors with no atom heavier than tellurium, r²SCAN's split-off energies were typically 5% under the measured ones (in Carrier and Wei, arXiv:cond-mat/0403409), while its gaps are usually too narrow, and its spin splittings have had only one test against measurement (Sakano et al., arXiv:1205.3005)."}, "notes": ["The bands, and so the gap, were made self-consistent with spin–orbit coupling, with no atom moved.", "The remaining notes are on the crystal's structure and ground state.", "The gap in r²SCAN+rVV10 is typically 20 to 30% too narrow, by our tests."], "values": {"r²SCAN_gap_without_the_coupling_eV": 2.47, "r²SCAN_gap_with_the_coupling_eV": 2.46, "valence_top_at": "M", "conduction_bottom_at": "Γ", "valence_spin_splitting_meV": 0, "valence_spin_splitting_coefficient_α_eV_Å": 0.07, "conduction_spin_splitting_meV": 0}, "structure": {"cell": {"a": 6.121}, "sites": [["Na", "1a", 0, 0, 0], ["Li", "3c", 0, 0.5, 0.5], ["Ti", "1b", 0.5, 0.5, 0.5], ["Se", "4e", 0.276, 0.276, 0.276]], "relaxed_in": "r²SCAN+rVV10", "starting_structure": "a calculated one, made by putting other elements into a structure from the Materials Project or the Crystallography Open Database and relaxing it with the learned potential PET-OMat"}, "ground_state": {"method": "r²SCAN+rVV10", "program": "dft", "energy_above_hull_meV_per_atom": 41, "magnetic_order": "none"}, "notes_on_the_results": {"notes": ["Without the coupling, neither edge is a threefold level that lies clear of the other bands, so no split-off energy is given.", "Spins at the valence edge: the band's two branches lie within 1 meV of each other. Near M they part by 2αk, with a linear coefficient α of 0.07 eV Å across [0 0 1] and next to nothing along it. The spins turn the opposite way to k as k goes round the point, in Dresselhaus's pattern. Their component along any one axis makes up at most 50% of their squared length, with each direction of k weighted by its splitting squared. The points that are equivalent to it, or nearly, have other axes, and over them all the share is 33%. Rashba's pattern makes up 0% of the spins' squared length, with the same weights.", "Spins at the conduction edge: the band's two branches lie within 1 meV of each other. At Γ the level is fourfold, or nearly, so no one linear coefficient describes it."]}, "run_times": {"this_property": ["r²SCAN single point, 2 runs (9 atoms): 6 s (256 k-points) and 11 s (54 k-points) on 4 vCPUs (Intel Xeon).", "r²SCAN single point with band energies, 2 runs (9 atoms, 54 k-points): 11 s (bands at 10 k-points) and 13 s (bands at 19 k-points) on 4 vCPUs (Intel Xeon).", "r²SCAN+SOC single point with band energies (9 atoms, 54 k-points, with a search for the band edges over many further k-points): 13 s on 16 vCPUs (AMD EPYC).", "Together these used 6.2 vCPU-minutes."]}}